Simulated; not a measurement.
{"formula": "Rh2Al9", "space_group": "P2_1/c", "property": "relaxed structure and formation energy", "method": {"name": "r²SCAN", "program": "dft", "known_error": "On alloys and other crystals with few anions or none in our tests, it missed measured formation enthalpies by 0.05 eV per atom and volumes by 1.5% on average."}, "notes": ["A learned potential took the relaxation's first steps, and DFT finished it. No distortion of lower symmetry was looked for, except any that an order of spins or orbitals brings, so the crystal may be unstable against one.", "The hull is built from a list of measured and predicted phases of these elements, in the same method. Most of those were relaxed by a learned potential and then loosely by DFT, which in a few left the potential's cell as it was.", "In our tests the cohesive energies of 22 transition metals missed by 0.4 eV per atom on average, and a compound carries its elements' errors in proportion.", "The states at the Fermi level are averaged over about 0.1 eV.", "A label such as Al1 counts that element's sites, in the structure's order.", "The formation energy is relative to fcc Rh and fcc Al.", "Our list of phases has no other structure of this formula, so none was compared."], "values": {"formation_energy_eV_per_atom": -0.517, "energy_above_hull_meV_per_atom": 0, "cohesive_energy_eV_per_atom": 4.45, "band_gap_eV": 0.0, "states_at_fermi_level_per_eV_per_atom": 0.2, "unenhanced_sommerfeld_coefficient_mJ_per_K2_per_mol_of_atoms": 0.47, "density_g_per_cm3": 4.25, "volume_Å3_per_atom": 15.95, "magnetic_order": "none", "dimensions_of_bonding": 3, "is_polar": false, "nearest_neighbours_Å": {"Rh–Al": 2.45}, "neighbours": {"Rh": "9 Al at 2.45 to 2.59 Å", "Al1": "2 Rh at 2.45 Å (180° apart) and 8 Al at 2.73 to 2.87 Å", "Al2": "2 Rh at 2.52 and 2.53 Å and 8 Al at 2.73 to 3.17 Å", "Al3": "2 Rh at 2.53 and 2.55 Å and 10 Al at 2.75 to 3.27 Å", "Al4": "2 Rh at 2.58 and 2.59 Å and 10 Al at 2.75 to 2.98 Å [distorted cuboctahedron]", "Al5": "2 Rh at 2.51 and 2.54 Å and 13 Al at 2.75 to 3.47 Å"}, "lowest_mixture_of_other_formulas": [{"formula": "Rh3Al16", "space_group": "Ccce", "share_of_atoms": 0.813, "formation_energy_eV_per_atom": -0.446, "structure_is_by_analogy": true}, {"formula": "Rh2Al5", "space_group": "P6_3/mmc", "share_of_atoms": 0.187, "formation_energy_eV_per_atom": -0.797, "structure_is_from": "the Materials Project"}], "energy_above_that_mixture_meV_per_atom": -5}, "measured": ["Measured at an unlisted temperature: a = 6.350 Å, b = 6.427 Å, c = 8.718 Å and β = 94.81° (Boström et al., Zeitschrift für anorganische und allgemeine Chemie 631, 534, 2005; COD 1535444). The relaxed volume is 1.0% smaller. In the measured cell, the relaxed fractional coordinates put every atom within 0.02 Å of its measured place.", "Measured: volume 16.11 Å³/atom (diffraction)."], "structure": {"cell": {"a": 6.322, "b": 6.422, "c": 8.677, "beta": 95.13}, "sites": [["Rh", "4e", 0.2638, 0.1229, 0.8313], ["Al", "2a", 0, 0, 0], ["Al", "4e", 0.0966, 0.7121, 0.2264], ["Al", "4e", 0.2133, 0.1064, 0.5396], ["Al", "4e", 0.3883, 0.6956, 0.4965], ["Al", "4e", 0.4018, 0.0226, 0.2698]], "relaxed_in": "r²SCAN", "before_relaxation": {"source": "a measured one from the Crystallography Open Database", "space_group": "P2_1/c", "cell": {"a": 6.35, "b": 6.427, "c": 8.718, "beta": 94.81}, "sites": [["Rh", "4e", 0.2634, 0.1219, 0.8315], ["Al", "2a", 0, 0, 0], ["Al", "4e", 0.0952, 0.7131, 0.2278], ["Al", "4e", 0.2131, 0.1077, 0.5396], ["Al", "4e", 0.3887, 0.6946, 0.4976], ["Al", "4e", 0.4018, 0.0234, 0.2696]]}}, "notes_on_the_results": {"notes": ["The relaxed crystal is itself among the listed phases, one from the Materials Project, and the Materials Project or the COD lists a sample in its space group.", "No moments survive from a start with parallel spins."]}, "run_times": {"relaxation_and_ground_state": ["The learned potential PET-MAD, first guess at the structure, which DFT may not use (22 atoms): 11 s on 4 vCPUs (AMD EPYC).", "r²SCAN single point, 3 runs (22 atoms): from 11 s (96 k-points, light settings) to 61 s (96 k-points, spin-polarised, light settings) on 4 vCPUs (Intel Xeon 6975P-C), summing to 97 s.", "r²SCAN single point (22 atoms, 280 k-points): 12 s on 16 vCPUs (AMD EPYC).", "r²SCAN relaxation (22 atoms, 120 k-points, 6 steps): 53 s on 16 vCPUs (Intel Xeon).", "r²SCAN single point with band energies (22 atoms, 120 k-points, bands at 210 k-points): 60 s on 4 vCPUs (Intel Xeon 6975P-C).", "Together these used 29 vCPU-minutes."]}}